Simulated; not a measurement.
{"title": "Br• breaking the Ge–Ge dimer bond of (*Ge)₂(*GeF)GeF, on Ge(100)-(2×1), with one F on each dimer atom", "sort": "a radical's attack on a dimer bond", "process": "chemical etching, by neutral molecules or atoms in a vacuum, with no ions, light or solvent", "equation": "(*Ge)₂(*GeF)GeF + Br(g) → (*Ge)₂GeBrF + *GeF•", "notation": "A star marks an atom that is bound to the rest of the solid, a dot a dangling bond, and (g) one molecule or atom in the gas.", "surface": "Ge(100)-(2×1), with one F on each dimer atom. It was made from the H-ended face, with F in place of each H.", "molecules": ["Br, bromine atom"], "series": [{"series": "A radical breaks one of a surface atom's bonds (the surface: Ge(100)-(2×1), with one F on each dimer atom; the site: 1; the bond: to *GeF (a dimer bond); the atom's end groups: F; the atom's bonds to the solid: 3; the atom that the radical attacks: the reacting one)", "what_changes": "the etchant", "here": "Br"}, {"series": "A radical breaks one of a surface atom's bonds (the etchant: Br; the atom's end groups: F; the atom's bonds to the solid: 3; the atom that the radical attacks: the reacting one; the kind of bond: one to the solid)", "what_changes": "the surface and its site", "here": "Ge(100)-(2×1), with one F on each dimer atom; site 1; (*Ge)₂(*GeF)GeF; bond to *GeF (a dimer bond)"}, {"series": "A radical breaks one of a surface atom's bonds (the etchant: Br; the surface: Ge(100)-(2×1), with one F on each dimer atom; the site: 1; the atom's end groups at first: F; the atom that the radical attacks: the reacting one; the kind of bond: one to the solid; the earlier steps' gas: F₂)", "what_changes": "the number of earlier steps on that atom", "here": "0, (*Ge)₂(*GeF)GeF, bond to *GeF (a dimer bond)"}], "method": {"slab": "The slab was cut from the bulk crystal, with 7 atomic layers and an H-capped back. The lowest 2 layers and their H are held. For this record DFT relaxed all but the 32 held atoms of the slab's 80 (Ge₅₆H₁₆F₈), in a periodic cell of 11.31 by 11.31 Å at 90° (1.28 nm²) that is 27.5 Å high.", "dft": "Plane-wave PAW DFT, with a cutoff of 570 eV (around which the plane waves fade out), a 2×2 mesh of k-points shifted from Γ by 0.5 and 0.5 of a step, Gaussian smearing of 0.01 eV and a dipole correction. Each gas is one molecule in a box, at the same cutoff. Structures were converged on r²SCAN+rVV10's own forces, to 0.03 eV/Å unless a doubt says otherwise, by our optimiser, in which a learned potential only chooses the next point. Each energy is then a single point with a search for lower electronic states, magnetic ones included. The values in HSE06-D3(BJ), rev-vdW-DF2 and RPBE are such single points on r²SCAN+rVV10's structures, and not those methods' own minima or saddles. RPBE has no dispersion term, so can put a state that dispersion binds, as it does a large adsorbed molecule, far too high.", "search": "Paths were searched with the potential PET-MAD (PET-MAD-S 1.6, learned from r²SCAN without spin), with D3(BJ) added. From 1 choice of reacting atoms it relaxed 95 poses with the bonds half made, tried to climb from 1 of them to saddles, and drove the bonds from 10 other starts, and found 10 paths, repeats included. The lowest paths, if any, were then tried in DFT. A lower path, or another reaction altogether, may exist. Any barrier between the gas and the path's start wasn't searched for in DFT. Beside those counts, a second search from 21 new starts, with another learned potential, offered DFT two further paths. Paths that begin after some other reaction were refused. The lowest product was also sought by a second search, from new starts. Products with no other broken bond were also sought from every side of the bond. DFT's best path from those searches began with the radical already bound, with its top at -1.30 eV from the reactants apart in r²SCAN+rVV10. In a further try DFT led the etchant to the bond along 5 open lines, which PET-MAD had helped to choose. On a line, one of the etchant's atoms was held near points 0.2 Å apart while the rest relaxed roughly, and was then let go. Saddles were sought freely from the humps of any line that ended as asked. Of 5 starts, 4 gave the step's new bonds with no other change, and 1 took the etchant to another atom or bond. The path that is given came from that try.", "clusters": "A value “on a cluster” is the slab's in HSE06-D3(BJ), plus the named method's less HSE06-D3(BJ)'s on H12BrF2Ge9, which is cut from each structure around the reacting atoms, with H on its 12 cut bonds. A gas is its own cluster. Those runs are the DFT code's, all-electron and scalar-relativistic, with the functionals in x2c-TZVPPall with added diffuse functions, and with no counterpoise correction. Whatever the cluster leaves out, such as most of a molecule's binding by dispersion, stays the hybrid's. As a test of the cut, the change from r²SCAN+rVV10 to HSE06-D3(BJ) in the reaction energy differs by 0.06 eV between cluster and slab, or 3% of that value.", "zero_point_terms": "They are harmonic, from the vibrations of 9 atoms at and around the reacting bonds, with all the others held.", "warnings": "The optimiser's points go through the program's interface for dynamics, which can warn of a trajectory's energy whenever the search jumps to an unrelated structure. A real change of electronic state at a given structure shows against its single point, and is then listed as a doubt."}, "known_errors": ["For five abstractions of H from silanes and germane by H or Br atoms in the gas, whose measured activation energies are 0.03 to 0.22 eV, r²SCAN+rVV10 and HSE06-D3(BJ) gave no barrier, and CCSD(T) on r²SCAN+rVV10's paths was 67% too low, so all missed our mark. The highest step of one atom's removal didn't predict the measured activation energies of eight whole etches of Si and SiO₂, and missed our mark. Three of those, all by halogens or their atoms, had a stage for which no path to a stable product was found, and the other five were off by 0.8 eV on average (about 80%).", "In a random 44 steps with a whole barrier, a harder search from another seed moved that by a mean 0.04 eV (3%), and lowered no highest saddle by over 0.05 eV, but in two it found only a barrier 0.3 or 0.5 eV (5 or 48%) higher. Of eight with a partial or stray path, it lowered one by 1.05 eV (75% of those barriers' mean). Of 11 with no barrier, it gave a saddle in one. ", "Energies are electronic ones, extrapolated to no smearing, with no zero-point, thermal or entropy terms and no spin–orbit coupling. They hold for this slab and coverage, and the slab's size wasn't varied for this case."], "doubts": ["Semilocal DFT spreads an unpaired electron too widely, which usually lowers a radical's barriers, and can remove them.", "Spin–orbit coupling is left out. It lowers a free halogen atom more than a bound one, so energies from the gas are too low, slightly for Cl and most for I."], "reacting_bonds": {"mechanism_searched": "The radical binds to the reacting Ge atom, and the bond parts. An attack on the bond's other atom is another step.", "site_and_mechanism": "directly", "bonds_to_form": ["Ge49–Br81"], "bonds_to_break": ["Ge49–Ge52"]}, "outcome": "No barrier was found along this path. DFT followed it to the reacted state. It starts 0.12 eV below the reactants apart, with the gas's nearest atom 3.6 Å from one of the surface's. The etchant was led in along one line, and was let go 2.8 Å from the atom at which it was aimed. From any point to a later one the energy rose by no more than 0.01 eV. A free etchant may well be drawn to another atom first.", "values": [{"quantity": "barrier from the path's start to its end", "definition": "No saddle was found, in r²SCAN+rVV10. The other methods didn't test that.", "eV": {"r²SCAN+rVV10": 0.0}}, {"quantity": "reaction energy", "definition": "The energy of the path's end less that of the reactants apart. It's negative where the step releases energy. The product is the minimum in which this path ends, and may not be the lowest.", "eV": {"r²SCAN+rVV10": -2.15, "HSE06-D3(BJ)": -2.02, "rev-vdW-DF2": -2.12, "RPBE": -1.4, "ωB97M-V on a cluster": -1.95}, "agreement": "The slab's 3 methods with dispersion agree on the sign, and span 0.13 eV, or 6% of r²SCAN+rVV10's value. RPBE, without dispersion, has the same sign as r²SCAN+rVV10.", "zero_point_term_to_add_eV": {"r²SCAN+rVV10": 0.01}}], "notes": ["A separate search over sites and conformers found no product of this equation alone that lies more than 0.05 eV below this path's."], "states": {"about": "All of these are r²SCAN+rVV10's, unless a key names another method. An atom's number is its place in the cell, and a bonded neighbour is any atom within about 1.3 times the sum of the covalent radii, which at a saddle can be a mere contact. Energies count from the surface before the step, with any arriving gas far away. Bader's charges are left out where their basins were doubtful, and on a slab with covalent bonds between like atoms, where their signs can mislead. Löwdin's are on another scale, and are too positive by the electrons that their orbitals miss, as their mean shows. Atoms' moments are Hirshfeld's. A slab's gap and edges are those of the whole thin slab at its k-points, surface states and underside included, so they aren't the material's own. Those points omit Γ, so they can overstate even the slab's gap, and serve only to compare states. The dipole is the whole cell's, and is positive where its positive end is on top.", "in_order": [{"state": "the surface before the step", "is": "a minimum", "lengths_Å": {"Ge49–Ge52": 2.52}, "bonded_neighbours_Å": {"Ge49": "F73 1.73, Ge41 2.44, Ge42 2.44, Ge52 2.52", "Ge52": "F76 1.73, Ge44 2.44, Ge45 2.44, Ge49 2.52"}, "loewdin_charges_e": {"Ge49": 0.61, "Ge52": 0.61, "mean of all atoms": 0.03}, "gap_eV": {"r²SCAN+rVV10": 1.36, "HSE06-D3(BJ)": 1.78}, "band_edges_from_the_vacuum_eV": {"r²SCAN+rVV10": {"highest_filled": -7.26, "lowest_empty": -5.89}, "HSE06-D3(BJ)": {"highest_filled": -7.58, "lowest_empty": -5.79}}, "dipole_e_Å": -1.73}, {"state": "the arriving gas", "is": "an atom of Br", "bonded_neighbours_Å": {"Br81": "none"}, "loewdin_charges_e": {"Br81": 0.01, "mean of all atoms": 0.01}, "moments_muB": {"molecule": 1.0, "Br81": 1.0}}, {"state": "the path's start", "is": "no minimum, but the outer end of the line along which the etchant was led", "energy_eV": -0.12, "lengths_Å": {"Ge49–Br81": 4.76, "Ge49–Ge52": 2.52}}, {"state": "the path's end", "is": "a minimum", "energy_eV": -2.15, "lengths_Å": {"Ge49–Br81": 2.31, "Ge49–Ge52": 4.29}, "bonded_neighbours_Å": {"Ge49": "F73 1.76, Br81 2.31, Ge42 2.42, Ge41 2.42", "Ge52": "F76 1.79, Ge45 2.48, Ge44 2.48", "Br81": "Ge49 2.31"}, "loewdin_charges_e": {"Ge49": 0.75, "Ge52": 0.58, "Br81": -0.1, "mean of all atoms": 0.03}, "moments_muB": {"cell": 1.0, "Ge52": 0.47}, "gap_eV": {"r²SCAN+rVV10": 0.72, "HSE06-D3(BJ)": 1.08}, "dipole_e_Å": -1.42}]}, "structures": {"about": "Positions in Å of the reacting groups and the atoms that hold them, with the vacuum along +z. The minima and saddles are r²SCAN+rVV10's. The slab is periodic in its plane, so two bonded atoms may be printed a cell apart.", "the path's start": "Ge41 4.30 4.19 14.01; Ge42 7.13 7.02 14.01; Ge44 7.02 1.47 14.01; Ge45 9.85 4.30 14.02; Ge49 6.18 5.14 15.24; Ge52 7.96 3.35 15.25; F73 5.73 5.58 16.85; F76 8.40 2.89 16.87; Br81 7.94 5.21 19.66", "the path's end": "Ge41 4.23 4.17 13.96; Ge42 7.15 7.08 13.96; Ge44 7.03 1.46 14.00; Ge45 9.85 4.29 14.00; Ge49 5.59 5.73 15.23; Ge52 8.61 2.70 15.45; F73 4.40 6.91 15.78; F76 9.88 1.43 15.46; Br81 6.50 4.80 17.14"}, "run_times": ["r²SCAN+rVV10 relaxation, with the learned potential PET-MAD choosing the steps, 12 runs (80 to 81 atoms): 45 to 2,422 s each on 16 vCPUs (AMD EPYC, Intel Xeon).", "r²SCAN+rVV10 single point, with a search for lower electronic states, 17 runs (80 to 81 atoms): 99 to 937 s each on 16 vCPUs (AMD EPYC, AMD EPYC 9755, Intel Xeon, Intel Xeon 6975P-C).", "search for the step's paths with the learned potential PET-MAD and D3(BJ) (81 atoms): 622 s on 16 vCPUs (AMD EPYC).", "starts for a second search with the learned potential PET-MAD and D3(BJ) (81 atoms): 176 s on 8 vCPUs (Intel Xeon).", "searches for saddles and their ends with a learned potential, and not DFT (81 atoms): 100 s on one shared H100.", "single points on a second search's paths with the learned potential PET-MAD and D3(BJ) (81 atoms): 90 s on 4 vCPUs (Intel Xeon).", "r²SCAN+rVV10 relaxation of a molecule in the DFT code, with the learned potential PET-MAD choosing the steps (1 atoms): 313 s on 8 vCPUs (AMD EPYC 9755).", "r²SCAN+rVV10 single point of a molecule in the DFT code, with a search for lower electronic states (1 atoms): 397 s on 8 vCPUs (AMD EPYC 9755).", "r²SCAN+rVV10 search for saddles and their ends in the DFT code, with the learned potential PET-MAD choosing the steps (81 atoms): 4,041 s on 16 vCPUs (AMD EPYC).", "search for the lowest product with the learned potential PET-MAD and D3(BJ) (81 atoms): 181 s on 16 vCPUs (AMD EPYC).", "first guesses at the step's saddles with the learned potential PET-MAD and D3(BJ) (81 atoms): 326 s on 16 vCPUs (AMD EPYC).", "relaxations with a learned potential, and not DFT (81 atoms): 29 s on one shared H100.", "checks of the proposed structures with the learned potential PET-MAD and D3(BJ) (81 atoms): 26 s on 8 vCPUs (AMD EPYC).", "rev-vdW-DF2 single point of a molecule in the DFT code, with a search for lower electronic states (1 atoms): 193 s on 8 vCPUs (AMD EPYC 9755).", "RPBE single point of a molecule in the DFT code, with a search for lower electronic states (1 atoms): 119 s on 8 vCPUs (Intel Xeon).", "HSE06-D3(BJ) single point of a molecule in the DFT code, with a search for lower electronic states (1 atoms): 175 s on 8 vCPUs (Intel Xeon).", "rev-vdW-DF2 single point, with a search for lower electronic states, 3 runs (80 to 81 atoms): 166 to 863 s each on 16 vCPUs (AMD EPYC, Intel Xeon).", "RPBE single point, with a search for lower electronic states, 3 runs (80 to 81 atoms): 113 to 219 s each on 16 vCPUs (AMD EPYC, Intel Xeon, Intel Xeon 6975P-C).", "HSE06-D3(BJ) single point, with a search for lower electronic states, 3 runs (80 to 81 atoms): 24 s each on one H100.", "rev-vdW-DF2 single points on 3 structures in the DFT code, with a search for lower electronic states (81 atoms): 920 s on 16 vCPUs (AMD EPYC 9755).", "RPBE single points on 3 structures in the DFT code, with a search for lower electronic states (81 atoms): 652 s on 16 vCPUs (Intel Xeon 6975P-C).", "HSE06-D3(BJ) single points on 3 structures in the DFT code, with a search for lower electronic states (81 atoms): 110 s on one H100.", "r²SCAN+rVV10 force constants by finite differences in the DFT code, 6 runs (80 to 81 atoms): 762 to 3,580 s each on 16 vCPUs (AMD EPYC, AMD EPYC 9755, Intel Xeon).", "r²SCAN+rVV10 force constants by finite differences in the DFT code (1 atoms): 215 s on 8 vCPUs (AMD EPYC 9755).", "search for open lines to the bond with the learned potential PET-MAD and D3(BJ) (81 atoms): 837 s on 16 vCPUs (AMD EPYC).", "r²SCAN+rVV10 search for a direct attack in the DFT code, with the learned potential PET-MAD choosing the steps, 5 runs (81 atoms): 2,392 to 4,299 s each on 16 vCPUs (AMD EPYC, Intel Xeon).", "search for an intact product with the learned potential PET-MAD and D3(BJ) (81 atoms): 252 s on 16 vCPUs (AMD EPYC).", "single points of a molecule or a capped cluster in HSE06-D3(BJ), ωB97M-V, r²SCAN+rVV10, in a triple-zeta basis, in the DFT code, 2 runs (23 to 24 atoms): 38 to 71 s each on 16 vCPUs (Intel Xeon).", "single points of a molecule or a capped cluster in HSE06-D3(BJ), ωB97M-V, r²SCAN+rVV10, in a triple-zeta basis, in the DFT code (1 atoms): 3 s on 8 vCPUs (AMD EPYC)."]}